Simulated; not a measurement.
{"material": "ScAg₄ on AlGaN₂(0001)", "family": "contacts to nitride semiconductors", "design": {"semiconductor": "AlGaN2", "face": "(0001)", "contact": "ScAg4"}, "name": "ScAg₄ on AlGaN₂(0001)", "semiconductor": "AlGaN2", "semiconductor_face": "(0001)", "contact": "ScAg4", "contact_structure": "relaxed from COD 2105374", "contact_space_group": "I4/m", "spin": "none, so any magnetic order is left out", "terminating_element": null, "segregated_element": null, "method": "Periodic cells of alternating semiconductor and contact, each with two interfaces and its own orientation of the contact, which takes the strain. The learned potential PET-MAD chose each cell's endings and arrangement. Our DFT code then relaxed all but the semiconductor's middle in r²SCAN (PAW, 480 eV). A barrier joins r²SCAN's Fermi level to the bulk's HSE06 band edges through the electrostatic potential in that middle, with spin–orbit coupling in the valence edge. It is the named face's, and the interface energy is the mean of that face's and the opposite one's. The interface energy is against the bulk semiconductor and the strained contact, whose strain energy is the learned potential's, at the chemical potentials given, which are in the middle of any range that is left free, and against the pure element for any added atoms. That with no reservoir has each cell at the potentials that favour it least, of those that the two crystals allow with the difference between the two mixed elements held as given. A relaxation has settled once its forces are under 0.12 eV/Å and the next step promises under 0.03 eV, or once they are under 0.35 eV/Å and two steps have gained under 0.03 eV.", "check_against_measurements": {"summary": "This method failed its comparison with measurements on such contacts. Against published electron barriers of 13 contacts on GaN and AlN, it was 1.16 eV off (root mean square), though studies of n-type and p-type layers differ by more than that among themselves. Within one study, the difference between two contacts was 1.00 eV off, which is worse than the 0.42 eV of predicting none. AlGaN₂, BN, most compounds and interface energies are unchecked. That comparison came before the search was made to favour stoichiometric faces, and a rerun of most of its cases was still worse than predicting none. The calculated gaps of GaN and AlN are 3.15 and 5.61 eV, against a measured 3.43 (Liu et al., MRS Proceedings) and 6.02 (Physical Review B 82, 075208, 2010). So these values are this method's, and aren't known to be a real contact's.", "properties": {}}, "notes": ["with one cell, the barrier is that of the arrangement found, and another search could give a different one", "across this face the ordered alloy is a stack of pure planes, and each face is tried with only three of its four endings, so which parent compound's layer the contact meets, and a surplus of up to a plane, needn't be a preference", "on this polar face the barrier is rough, as the potential's slope in the semiconductor's middle is followed in a straight line to the face", "every interface is clean and at 0 K; the search lets the outer 3 to 4 Å of each crystal mix, which for a reactive metal can take up most or all of the contact, as that may be only 11 Å thick", "the search is short and can miss the lowest arrangement, and the barriers have no image lowering or band bending", "the k-mesh is shifted to leave out the zone's centre, so states at a band's very edge aren't sampled; a negative barrier means that the Fermi level lies in the band, and its size is rough", "VASP supplied the band edges' small steps from the k-mesh to the true extrema, and the spin–orbit shift", "the two mixed elements' chemical potentials differ as the energies of formation of AlN and GaN do, or as nearly as the contact allows", "in choosing the cells, any more or less N than a stoichiometric face has was priced at whichever end of the semiconductor's range of chemical potentials favours it least", "AlGaN₂ is an ordered crystal, which stands for the alloy with equal parts", "the search could add or remove outer atoms, so the element that meets the contact needn't be the one that usually ends this face"], "electron_barrier_eV": 2.16, "hole_barrier_eV": 2.02, "hse06_band_gap_eV": 4.18, "interface_energy_J_per_m2": 0.39, "interface_energy_with_no_reservoir_J_per_m2": 0.87, "values_are": "means over the cells", "cells_without_a_result": 0, "barrier_standard_error_eV": 0.27, "barrier_standard_error_is": "from the 0.27 eV by which such a contact's cells usually scatter", "chemical_potentials_against_the_elements_eV": {"Al": -2.6, "Ga": -0.65, "N": -0.65, "Sc": -0.49, "Ag": -0.12}, "cells": [{"contact_face": "(101)", "contact_strains_percent": [-4.7, -6.3], "area_angstrom2": 68.5, "formula": "Ag38Al32Ga37N72Sc14", "electron_barrier_eV": 2.16, "hole_barrier_eV": 2.02, "interface_energy_J_per_m2": 0.39, "rough_electron_barrier_at_the_opposite_face_eV": 0.96, "k_mesh": [4, 4, 1], "largest_force_eV_per_angstrom": 0.022, "relaxation_settled": true, "thickest_mixed_layer_angstrom": 0.5, "contact_atoms": 52, "contact_atoms_over_3.6_angstrom_from_the_semiconductors": 35, "structure_from_the_learned_potential": {"lattice_angstrom": [[-6.291, 0.0, 0.0], [3.145, -10.896, 0.0], [0.582, 5.287, 36.613]], "species": ["Ag", "Ag", "Ag", "Ag", "Ag", "Ag", "Ag", "Ag", "Ag", "Ag", "Ag", "Sc", "Sc", "Sc", "N", "N", "N", "N", "N", "N", "N", "N", "Sc", "Ga", "Ga", "Ga", "Ga", "Ga", "Ga", "Ga", "N", "N", "N", "N", "N", "N", "N", "N", "Al", "Al", "Al", "Al", "Al", "Al", "Al", "Al", "N", "N", "N", "N", "N", "N", "N", "N", "Ga", "Ga", "Ga", "Ga", "Ga", "Ga", "Ga", "Ga", "N", "N", "N", "N", "N", "N", "N", "N", "Al", "Al", "Al", "Al", "Al", "Al", "Al", "Al", "N", "N", "N", "N", "N", "N", "N", "N", "Ga", "Ga", "Ga", "Ga", "Ga", "Ga", "Ga", "Ga", "N", "N", "N", "N", "N", "N", "N", "N", "Al", "Al", "Al", "Al", "Al", "Al", "Al", "Al", "N", "N", "N", "N", "N", "N", "N", "N", "Ga", "Ga", "Ga", "Ga", "Ga", "Ga", "Ga", "Ga", "Al", "Al", "N", "N", "N", "N", "N", "N", "N", "N", "Al", "Al", "Al", "Al", "Al", "Al", "N", "Ga", "N", "Ga", "Ga", "N", "N", "N", "N", "Ga", "Ga", "N", "N", "Ga", "Sc", "Sc", "Sc", "Sc", "Ag", "Ag", "Ag", "Ag", "Ag", "Ag", "Ag", "Ag", "Ag", "Ag", "Ag", "Ag", "Sc", "Sc", "Sc", "Ag", "Ag", "Ag", "Ag", "Ag", "Ag", "Ag", "Ag", "Ag", "Ag", "Ag", "Ag", "Sc", "Sc", "Sc", "Ag", "Ag", "Ag"], "cartesian_positions_angstrom": [[2.419, -8.376, -15.167], [-0.697, -4.74, -15.083], [-3.93, -1.13, -15.032], [-0.112, -0.062, -14.408], [-3.304, -3.743, -14.418], [-0.08, -7.366, -14.388], [-2.607, -6.415, -13.77], [0.539, -10.089, -13.734], [0.477, -2.614, -13.675], [-1.419, -4.317, -12.473], [1.89, -8.068, -12.521], [-3.032, -1.826, -12.028], [-1.84, -9.919, -11.995], [-4.66, -4.753, -12.012], [-3.209, -0.077, -10.735], [-4.62, -2.746, -10.715], [0.122, -5.335, -10.679], [-1.592, -8.399, -10.657], [-3.276, -5.38, -10.598], [-1.628, -2.645, -10.584], [-3.087, -10.861, -10.55], [1.562, -8.189, -10.369], [-1.565, -6.407, -10.118], [-0.006, -3.538, -9.928], [0.016, -9.144, -9.878], [-1.514, -0.825, -9.889], [-4.748, -0.966, -9.831], [-3.113, -3.638, -9.77], [1.547, -6.391, -9.776], [-3.179, -9.082, -9.743], [0.003, -3.606, -7.968], [-1.571, -6.362, -7.954], [-1.571, -0.886, -7.942], [-0.013, -9.108, -7.919], [-4.715, -0.932, -7.913], [-3.138, -3.631, -7.873], [1.563, -6.346, -7.863], [-3.141, -9.082, -7.837], [-0.025, -5.439, -7.33], [-1.561, -2.704, -7.322], [1.555, -8.179, -7.297], [-1.562, -8.158, -7.305], [-3.125, -5.47, -7.302], [-3.146, -0.004, -7.307], [-4.722, -2.737, -7.295], [-6.286, -0.002, -7.293], [-1.568, -8.169, -5.429], [-3.144, -5.448, -5.43], [-4.721, -2.727, -5.432], [1.564, -8.173, -5.427], [-0.007, -5.435, -5.448], [-1.569, -2.718, -5.449], [-3.147, -0.006, -5.437], [0.001, -0.008, -5.429], [-3.145, -9.076, -4.753], [1.566, -6.35, -4.756], [-0.004, -3.632, -4.747], [-0.004, -9.082, -4.746], [-1.57, -6.353, -4.75], [-3.141, -3.634, -4.753], [-4.717, -0.911, -4.744], [-1.574, -0.908, -4.746], [-3.145, -9.08, -2.798], [1.573, -6.356, -2.798], [0.0, -3.632, -2.798], [0.0, -9.08, -2.798], [-1.573, -6.356, -2.798], [-3.145, -3.632, -2.798], [-4.718, -0.908, -2.798], [-1.573, -0.908, -2.798], [-1.573, -8.172, -2.226], [-3.145, -5.448, -2.226], [-4.718, -2.724, -2.226], [1.573, -8.172, -2.226], [0.0, -5.448, -2.226], [-1.573, -2.724, -2.226], [-3.145, 0.0, -2.226], [0.0, 0.0, -2.226], [-1.573, -8.172, -0.334], [-3.145, -5.448, -0.334], [-4.718, -2.724, -0.334], [1.573, -8.172, -0.334], [0.0, -5.448, -0.334], [-1.573, -2.724, -0.334], [-3.145, 0.0, -0.334], [0.0, 0.0, -0.334], [-3.145, -9.08, 0.334], [1.573, -6.356, 0.334], [0.0, -3.632, 0.334], [0.0, -9.08, 0.334], [-1.573, -6.356, 0.334], [-3.145, -3.632, 0.334], [-4.718, -0.908, 0.334], [-1.573, -0.908, 0.334], [-3.145, -9.08, 2.3], [1.573, -6.356, 2.3], [0.0, -3.632, 2.3], [0.0, -9.08, 2.3], [-1.573, -6.356, 2.3], [-3.145, -3.632, 2.3], [-4.718, -0.908, 2.3], [-1.573, -0.908, 2.3], [-1.573, -8.172, 2.872], [-3.145, -5.448, 2.872], [-4.718, -2.724, 2.872], [1.573, -8.172, 2.872], [0.0, -5.448, 2.872], [-1.573, -2.724, 2.872], [-3.145, 0.0, 2.872], [0.0, 0.0, 2.872], [-1.574, -8.177, 4.774], [-3.151, -5.448, 4.771], [-4.719, -2.718, 4.762], [1.57, -8.178, 4.771], [0.002, -5.449, 4.77], [-1.574, -2.721, 4.772], [-3.152, 0.006, 4.771], [0.005, 0.003, 4.774], [-3.148, -9.076, 5.436], [1.571, -6.366, 5.426], [0.006, -3.628, 5.415], [-0.0, -9.078, 5.443], [-1.575, -6.359, 5.416], [-3.154, -3.629, 5.415], [-4.715, -0.911, 5.432], [-1.576, -0.895, 5.412], [-0.007, -5.448, 7.925], [1.571, -8.179, 8.007], [-1.578, -6.361, 7.379], [-1.575, -0.885, 7.379], [0.002, -9.08, 7.426], [-3.152, -3.623, 7.388], [-4.708, -0.924, 7.411], [-3.151, -9.078, 7.417], [1.569, -6.374, 7.401], [0.01, -3.624, 7.385], [-1.57, -2.702, 7.884], [-4.718, -2.732, 8.0], [-3.148, -5.446, 7.927], [-1.576, -8.169, 7.974], [0.011, -0.007, 7.942], [-0.004, -10.895, 7.984], [-3.16, -5.416, 9.806], [-0.107, -3.637, 10.506], [-1.562, -2.653, 9.766], [1.553, -6.275, 10.526], [-3.108, -9.163, 10.574], [-1.587, -8.214, 9.867], [-6.261, -0.044, 9.833], [0.008, -10.896, 9.902], [-4.721, -2.777, 9.979], [-3.032, -3.615, 10.49], [-1.555, -0.885, 10.502], [1.576, -8.179, 9.985], [-0.021, -5.433, 9.8], [-0.043, -9.09, 10.625], [-1.599, -6.348, 10.754], [-4.706, -0.914, 10.888], [1.621, -4.292, 12.64], [1.739, -7.941, 12.714], [-1.583, -4.138, 12.782], [-0.541, 0.286, 12.902], [-0.779, -6.954, 13.486], [-0.468, -9.748, 13.229], [-2.945, -1.675, 13.549], [0.028, -2.204, 13.931], [-3.259, -5.952, 14.282], [0.433, -4.924, 15.0], [-2.663, -8.663, 14.818], [-4.876, -0.273, 15.325], [1.075, -7.665, 15.548], [-2.017, -3.769, 15.524], [-1.437, -6.54, 16.4], [-4.464, -2.836, 16.194], [1.426, -10.551, 15.606], [-3.976, -5.524, 17.074], [-0.738, -1.881, 16.958], [-0.744, -9.183, 17.007], [-3.383, -8.224, 17.675], [-0.156, -4.472, 17.844], [-3.227, -0.854, 17.799], [-2.658, -3.508, 18.48], [-5.818, 0.109, 18.322], [0.462, -7.148, 18.534], [-2.071, -6.14, 19.285], [-5.138, -2.468, 19.234], [1.159, -9.745, 19.283], [-1.465, -8.764, 19.942], [1.698, -5.112, 20.008], [-1.358, -1.463, 19.957], [2.3, -7.717, 20.815], [-0.809, -4.091, 20.792], [-3.962, -0.464, 20.723]]}, "structure_relaxed_in_r2scan": {"lattice_angstrom": [[-6.291, 0.0, 0.0], [3.145, -10.896, 0.0], [0.517, 5.306, 36.706]], "species": ["Ag", "Ag", "Ag", "Ag", "Ag", "Ag", "Ag", "Ag", "Ag", "Ag", "Ag", "Sc", "Sc", "Sc", "N", "N", "N", "N", "N", "N", "N", "N", "Sc", "Ga", "Ga", "Ga", "Ga", "Ga", "Ga", "Ga", "N", "N", "N", "N", "N", "N", "N", "N", "Al", "Al", "Al", "Al", "Al", "Al", "Al", "Al", "N", "N", "N", "N", "N", "N", "N", "N", "Ga", "Ga", "Ga", "Ga", "Ga", "Ga", "Ga", "Ga", "N", "N", "N", "N", "N", "N", "N", "N", "Al", "Al", "Al", "Al", "Al", "Al", "Al", "Al", "N", "N", "N", "N", "N", "N", "N", "N", "Ga", "Ga", "Ga", "Ga", "Ga", "Ga", "Ga", "Ga", "N", "N", "N", "N", "N", "N", "N", "N", "Al", "Al", "Al", "Al", "Al", "Al", "Al", "Al", "N", "N", "N", "N", "N", "N", "N", "N", "Ga", "Ga", "Ga", "Ga", "Ga", "Ga", "Ga", "Ga", "Al", "Al", "N", "N", "N", "N", "N", "N", "N", "N", "Al", "Al", "Al", "Al", "Al", "Al", "N", "Ga", "N", "Ga", "Ga", "N", "N", "N", "N", "Ga", "Ga", "N", "N", "Ga", "Sc", "Sc", "Sc", "Sc", "Ag", "Ag", "Ag", "Ag", "Ag", "Ag", "Ag", "Ag", "Ag", "Ag", "Ag", "Ag", "Sc", "Sc", "Sc", "Ag", "Ag", "Ag", "Ag", "Ag", "Ag", "Ag", "Ag", "Ag", "Ag", "Ag", "Ag", "Sc", "Sc", "Sc", "Ag", "Ag", "Ag"], "cartesian_positions_angstrom": [[2.482, -8.469, -15.141], [-0.65, -4.856, -15.178], [-3.876, -1.199, -15.101], [-0.058, -0.164, -14.395], [-3.244, -3.801, -14.455], [-0.068, -7.491, -14.464], [-2.55, -6.472, -13.778], [0.578, -10.197, -13.694], [0.56, -2.735, -13.759], [-1.356, -4.313, -12.568], [1.865, -8.041, -12.536], [-3.073, -1.869, -12.047], [-1.888, -9.898, -12.032], [-4.612, -4.902, -12.074], [-3.21, -0.08, -10.686], [-4.613, -2.721, -10.655], [0.139, -5.329, -10.673], [-1.599, -8.409, -10.632], [-3.288, -5.388, -10.534], [-1.63, -2.66, -10.565], [-3.092, -10.858, -10.535], [1.555, -8.182, -10.357], [-1.559, -6.405, -10.189], [0.01, -3.535, -9.96], [0.013, -9.153, -9.885], [-1.524, -0.836, -9.908], [-4.744, -0.948, -9.821], [-3.12, -3.637, -9.771], [1.537, -6.389, -9.753], [-3.189, -9.08, -9.739], [0.004, -3.607, -7.962], [-1.57, -6.364, -7.965], [-1.571, -0.884, -7.932], [-0.014, -9.108, -7.902], [-4.716, -0.926, -7.885], [-3.138, -3.63, -7.854], [1.558, -6.346, -7.833], [-3.142, -9.081, -7.82], [-0.032, -5.435, -7.342], [-1.559, -2.704, -7.334], [1.552, -8.18, -7.3], [-1.562, -8.153, -7.32], [-3.121, -5.468, -7.319], [-3.146, -0.004, -7.308], [-4.724, -2.737, -7.302], [-6.289, -0.001, -7.296], [-1.568, -8.166, -5.424], [-3.141, -5.45, -5.426], [-4.721, -2.728, -5.421], [1.564, -8.172, -5.415], [-0.01, -5.434, -5.44], [-1.567, -2.716, -5.441], [-3.145, -0.005, -5.423], [0.001, -0.004, -5.416], [-3.144, -9.074, -4.759], [1.566, -6.347, -4.765], [-0.004, -3.63, -4.753], [-0.004, -9.08, -4.751], [-1.57, -6.352, -4.755], [-3.14, -3.634, -4.762], [-4.717, -0.912, -4.75], [-1.572, -0.908, -4.75], [-3.145, -9.08, -2.798], [1.573, -6.356, -2.798], [0.0, -3.632, -2.798], [0.0, -9.08, -2.798], [-1.573, -6.356, -2.798], [-3.145, -3.632, -2.798], [-4.718, -0.908, -2.798], [-1.573, -0.908, -2.798], [-1.573, -8.172, -2.226], [-3.145, -5.448, -2.226], [-4.718, -2.724, -2.226], [1.573, -8.172, -2.226], [0.0, -5.448, -2.226], [-1.573, -2.724, -2.226], [-3.145, 0.0, -2.226], [0.0, 0.0, -2.226], [-1.573, -8.172, -0.334], [-3.145, -5.448, -0.334], [-4.718, -2.724, -0.334], [1.573, -8.172, -0.334], [0.0, -5.448, -0.334], [-1.573, -2.724, -0.334], [-3.145, 0.0, -0.334], [0.0, 0.0, -0.334], [-3.145, -9.08, 0.334], [1.573, -6.356, 0.334], [0.0, -3.632, 0.334], [0.0, -9.08, 0.334], [-1.573, -6.356, 0.334], [-3.145, -3.632, 0.334], [-4.718, -0.908, 0.334], [-1.573, -0.908, 0.334], [-3.145, -9.08, 2.3], [1.573, -6.356, 2.3], [0.0, -3.632, 2.3], [0.0, -9.08, 2.3], [-1.573, -6.356, 2.3], [-3.145, -3.632, 2.3], [-4.718, -0.908, 2.3], [-1.573, -0.908, 2.3], [-1.573, -8.172, 2.872], [-3.145, -5.448, 2.872], [-4.718, -2.724, 2.872], [1.573, -8.172, 2.872], [0.0, -5.448, 2.872], [-1.573, -2.724, 2.872], [-3.145, 0.0, 2.872], [0.0, 0.0, 2.872], [-1.571, -8.176, 4.766], [-3.149, -5.444, 4.76], [-4.716, -2.716, 4.752], [1.572, -8.175, 4.76], [0.004, -5.445, 4.76], [-1.572, -2.717, 4.758], [-3.146, 0.009, 4.763], [0.008, 0.006, 4.766], [-3.149, -9.074, 5.444], [1.574, -6.365, 5.431], [0.007, -3.622, 5.42], [0.005, -9.076, 5.451], [-1.573, -6.356, 5.419], [-3.148, -3.622, 5.423], [-4.711, -0.908, 5.44], [-1.573, -0.895, 5.424], [-0.001, -5.44, 7.924], [1.575, -8.168, 8.04], [-1.575, -6.358, 7.365], [-1.571, -0.886, 7.374], [0.009, -9.072, 7.42], [-3.147, -3.616, 7.374], [-4.703, -0.915, 7.401], [-3.155, -9.074, 7.408], [1.575, -6.371, 7.387], [0.007, -3.618, 7.371], [-1.568, -2.7, 7.924], [-4.717, -2.732, 8.008], [-3.145, -5.434, 7.933], [-1.576, -8.168, 7.978], [0.012, -0.003, 7.957], [0.005, -10.89, 8.0], [-3.148, -5.397, 9.787], [-0.099, -3.636, 10.57], [-1.561, -2.647, 9.794], [1.567, -6.231, 10.558], [-3.098, -9.157, 10.606], [-1.591, -8.205, 9.849], [-6.252, -0.031, 9.827], [0.022, -10.886, 9.897], [-4.723, -2.767, 9.934], [-3.04, -3.599, 10.56], [-1.543, -0.876, 10.563], [1.575, -8.158, 10.007], [-0.007, -5.424, 9.774], [-0.058, -9.078, 10.641], [-1.577, -6.331, 10.712], [-4.701, -0.926, 10.848], [1.617, -4.286, 12.723], [1.722, -7.972, 12.663], [-1.581, -4.188, 12.778], [-0.551, 0.23, 12.887], [-0.864, -6.992, 13.469], [-0.484, -9.766, 13.201], [-3.001, -1.73, 13.518], [-0.047, -2.222, 13.997], [-3.312, -6.004, 14.344], [0.4, -4.978, 15.041], [-2.709, -8.727, 14.811], [-4.873, -0.31, 15.343], [1.03, -7.757, 15.501], [-2.036, -3.797, 15.524], [-1.459, -6.592, 16.436], [-4.494, -2.882, 16.208], [1.358, -10.678, 15.542], [-4.023, -5.615, 17.097], [-0.768, -1.945, 16.986], [-0.754, -9.229, 17.048], [-3.426, -8.311, 17.674], [-0.16, -4.519, 17.894], [-3.234, -0.892, 17.81], [-2.71, -3.578, 18.479], [-5.844, 0.04, 18.336], [0.432, -7.193, 18.597], [-2.119, -6.209, 19.307], [-5.135, -2.508, 19.298], [1.145, -9.798, 19.361], [-1.482, -8.83, 19.943], [1.697, -5.152, 20.093], [-1.395, -1.561, 19.95], [2.302, -7.777, 20.85], [-0.86, -4.19, 20.786], [-3.95, -0.536, 20.771]]}}], "notes_on_the_results": {"notes": ["the search could add or remove atoms at the chemical potentials given, as if from a reservoir, and the interface energy includes what that gained; had the two crystals been their only source, with pure elements left over or the alloy's proportions shifted, the same cells would give 0.87 J/m², or less if those elements reacted in turn"]}, "run_times": ["structure search with the learned potential PET-MAD, 2 runs (193 to 197 atoms): 1,040 to 1,247 s each on 16 vCPUs (AMD EPYC).", "r²SCAN relaxation in our DFT code (193 atoms): 665 s on 16 vCPUs (Intel Xeon).", "r²SCAN single point in our DFT code (193 atoms): 4,675 s on 16 vCPUs (Intel Xeon)."]}